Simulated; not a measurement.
{"formula": "Cu4AuGe", "space_group": "Imma", "property": "electric field gradients and quadrupole couplings", "method": {"name": "r²SCAN", "program": "dft", "known_error": "These runs use's own PAW data, which differ from the ground state's."}, "notes": ["The gradients are for atoms at rest. Vzz is the tensor's principal value of largest size. A coupling is the size of eQVzz/h, for the isotope's tabulated quadrupole moment Q (Stone, IAEA, INDC(NDS)-0833, 2021). A site's number counts its element's sites in the structure's order.", "Spin–orbit coupling is left out, which can move the gradients at and beside Au. In our tests it moved some heavy elements' by next to nothing, and Bi's in Bi₂Se₃ by over half."], "caution": "Some of these results are doubtful; see the notes after them.", "values": {"sites": {"Cu1": {"Vzz_1e21_V_per_m2": -1.82, "asymmetry": 0.05, "isotope": "63Cu", "quadrupole_coupling_size_MHz": 9.68, "highest_NQR_line_MHz": 4.84}, "Cu2": {"Vzz_1e21_V_per_m2": 1.22, "asymmetry": 0.18, "isotope": "63Cu", "quadrupole_coupling_size_MHz": 6.46, "highest_NQR_line_MHz": 3.25}, "Au": {"Vzz_1e21_V_per_m2": -7.85, "asymmetry": 0.25, "Vzz_axis": "along b (towards a neighbouring Cu)", "isotope": "197Au", "quadrupole_coupling_size_MHz": 104, "highest_NQR_line_MHz": 52.5}, "Ge": {"Vzz_1e21_V_per_m2": -9.9, "asymmetry": 0.63, "isotope": "73Ge", "quadrupole_coupling_size_MHz": 46.9, "highest_NQR_line_MHz": 7.56}}}, "structure": {"cell": {"a": 4.385, "b": 15.903, "c": 4.606}, "sites": [["Cu", "8h", 0, 0.0836, 0.449], ["Cu", "8h", 0, 0.1594, 0.9367], ["Au", "4e", 0, 0.25, 0.4505], ["Ge", "4a", 0, 0, 0]], "relaxed_in": "r²SCAN", "starting_structure": "a calculated one from the Alexandria database"}, "ground_state": {"method": "r²SCAN", "program": "dft", "energy_above_hull_meV_per_atom": 72, "magnetic_order": "none"}, "notes_on_the_results": {"notes": ["By Löwdin's projections in the DFT code, Au's d orbitals hold 9.75 electrons, and dxy + dx²−y² − (dxz + dyz)/2 − dz² is +0.02, with z along the axis of Vzz. These counts move charge from anions to cations, so they compare only between sites with like neighbours, and to about 0.03 electron. A positive imbalance makes Vzz more positive, but uneven p orbitals, which aren't counted, often outweigh it.", "The gradient at Au is less sure than the known error says. Those of linear gold(I) were 11 to 38% too small, and those of square-planar gold(III) up to 1.9 mm/s off, most of all where the measured one is near zero.", "At Cu1, Cu2 and Ge, a coarser mesh of k-points may change the gradient by up to a quarter, or by 0.04 × 10²¹ V/m² where it is small."]}, "run_times": {"this_property": ["r²SCAN single point with electric field gradients (12 atoms, 1,125 k-points): 1.7 min on 4 vCPUs (Intel Xeon).", "r²SCAN single point with electric field gradients on a coarser k-mesh as a check (12 atoms, 576 k-points): 34 s on 4 vCPUs (Intel Xeon).", "r²SCAN single point (12 atoms, 576 k-points): 28 s on 16 vCPUs (Intel Xeon).", "Together these used 17 vCPU-minutes."]}}